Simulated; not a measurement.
{"formula": "MoPt6Ga", "space_group": "P4/mmm", "property": "relaxed structure and formation energy", "method": {"name": "r²SCAN", "program": "our DFT code", "known_error": "On alloys and other crystals with few anions or none in our tests, it missed measured formation enthalpies by 0.05 eV per atom and volumes by 1.5% on average. Its competing phases and elements may have used any of our builds. Put on one zero, their energies agreed within 0.13 meV per atom in nine of ten, but about one magnetic run in fifty ended in another state."}, "notes": ["A learned potential took the relaxation's first steps, and DFT finished it. No distortion of lower symmetry was looked for, except any that an order of spins or orbitals brings, so the crystal may be unstable against one.", "The values with spin–orbit coupling rest on a further run, with no atom moved and the spins started along c. All the others leave it out. In our tests on six compounds, our DFT code and VASP differed by 0.01 eV per atom on average in the coupling's effect on the formation energy.", "The hull is built from a list of measured and predicted phases of these elements, in the same method. Most of those were relaxed by a learned potential and then loosely by DFT, which in a few left the potential's cell as it was.", "In our tests the cohesive energies of 22 transition metals missed by 0.4 eV per atom on average, and a compound carries its elements' errors in proportion.", "The states at the Fermi level are averaged over about 0.1 eV.", "A label such as Pt1 counts that element's sites, in the structure's order.", "The formation energy is relative to bcc Mo, fcc Pt and α-Ga.", "Our list of phases has no other structure of this formula, so none was compared.", "r²SCAN can give a metal moments that are too large, or that the real one lacks, and can choose the wrong order."], "values": {"formation_energy_eV_per_atom": -0.35, "energy_above_hull_meV_per_atom": 49, "cohesive_energy_eV_per_atom": 5.67, "band_gap_eV": 0.0, "states_at_fermi_level_per_eV_per_atom": 0.53, "unenhanced_sommerfeld_coefficient_mJ_per_K2_per_mol_of_atoms": 1.24, "density_g_per_cm3": 18.3, "volume_Å3_per_atom": 15.15, "magnetic_order": "ferromagnetic", "kind_of_order_is_decided_in_this_method": true, "net_moment_μB_per_formula_unit": 1.19, "formation_energy_with_spin_orbit_eV_per_atom": -0.33, "band_gap_with_spin_orbit_eV": 0.0, "states_at_fermi_level_with_spin_orbit_per_eV_per_atom": 0.54, "dimensions_of_bonding": 3, "is_polar": false, "nearest_neighbours_Å": {"Mo–Pt": 2.76, "Pt–Pt": 2.76, "Pt–Ga": 2.78}, "neighbours": {"Mo": "12 Pt (8 at 2.76 and 4 at 2.78 Å) [cuboctahedron]", "Pt1": "8 Pt at 2.76 Å and 4 Mo at 2.78 Å [cuboctahedron]", "Pt2": "4 Ga at 2.78 Å and 8 Pt at 2.80 Å [cuboctahedron]", "Pt3": "2 Mo at 2.76 Å, 8 Pt (2 at 2.76, 4 at 2.78 and 2 at 2.80 Å) and 2 Ga at 2.80 Å [cuboctahedron]", "Ga": "12 Pt (4 at 2.78 and 8 at 2.80 Å) [cuboctahedron]"}, "shortest_distances_of_other_pairs_Å": {"Mo–Mo": 3.93, "Ga–Ga": 3.93, "Mo–Ga": 3.93}, "lowest_mixture_of_other_formulas": [{"formula": "Pt3Ga", "space_group": "P4/mbm", "share_of_atoms": 0.5, "formation_energy_eV_per_atom": -0.48, "structure_is_from": "the Materials Project"}, {"formula": "MoPt4", "space_group": "I4/m", "share_of_atoms": 0.312, "formation_energy_eV_per_atom": -0.279, "structure_is_by_analogy": true}, {"formula": "MoPt2", "space_group": "Immm", "share_of_atoms": 0.188, "formation_energy_eV_per_atom": -0.387, "structure_is_from": "the Materials Project"}], "energy_above_that_mixture_meV_per_atom": 49}, "structure": {"cell": {"a": 3.925, "c": 7.869}, "sites": [["Mo", "1a", 0, 0, 0], ["Pt", "1c", 0.5, 0.5, 0], ["Pt", "1d", 0.5, 0.5, 0.5], ["Pt", "4i", 0, 0.5, 0.2465], ["Ga", "1b", 0, 0, 0.5]], "relaxed_in": "r²SCAN", "before_relaxation": {"source": "a calculated one from the Alexandria database", "space_group": "P4/mmm", "cell": {"a": 3.956, "c": 7.938}, "sites": [["Mo", "1a", 0, 0, 0], ["Pt", "1c", 0.5, 0.5, 0], ["Pt", "1d", 0.5, 0.5, 0.5], ["Pt", "4i", 0, 0.5, 0.2454], ["Ga", "1b", 0, 0, 0.5]]}}, "run_times": {"relaxation_and_ground_state": ["The learned potential PET-MAD, first guess at the structure, which DFT may not use (8 atoms): 11 s on 4 vCPUs (Intel Xeon).", "Our DFT code, r²SCAN single point, 9 runs: from 12 s (8 atoms, 64 k-points, spin-polarised) to 35 s (16 atoms, 192 k-points, spin-polarised, light settings) on 4 vCPUs (AMD EPYC), summing to 3.3 min.", "Our DFT code, r²SCAN single point, 7 runs (spin-polarised): from 8 s (8 atoms, 1,024 k-points) to 98 s (32 atoms, 256 k-points) on 16 vCPUs (AMD EPYC), summing to 3.6 min.", "Our DFT code, r²SCAN relaxation, 4 runs (spin-polarised, 4 steps): from 11 s (8 atoms, 294 k-points) to 63 s (32 atoms, 80 k-points) on 16 vCPUs, summing to 1.8 min.", "Our DFT code, r²SCAN single point with band energies (8 atoms, 1,024 k-points, bands at 186 k-points, spin-polarised): 22 s on 16 vCPUs (AMD EPYC).", "Our DFT code, r²SCAN single point with density of states (8 atoms, 144 k-points, 1,152-point k-mesh for the density of states, spin-polarised): 35 s on 4 vCPUs (AMD EPYC).", "Our DFT code, r²SCAN+SOC single point with density of states (8 atoms, 144 k-points, 1,152-point k-mesh for the density of states): 26 s on 16 vCPUs (AMD EPYC).", "Together these used 1.9 vCPU-hours."]}}